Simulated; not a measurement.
{"material": "amorphous SiO₂/largely crystalline HfO₂ with an oxide layer of 50% Sc and 50% Te", "family": "dipole layers between amorphous silica and largely crystalline hafnia", "design": {"dopant": "Sc", "codopant": "Te", "share": 50}, "added_cations_1e14_per_cm2": {"Sc": 3.63, "Te": 3.63}, "method": "Learned potentials made this structure. NEP89 quenched the two films, and PET-MAD relaxed them, and then, with every mass set to 25 u, melted the middle of the stack at 5000 K, held it at 3200 K for 4.5 ps, cooled it to 1400 K in 9 ps and then to 100 K, and relaxed it. r²SCAN at 500 eV (PAW, Γ point, dipole correction) then relaxed it for up to 12 steps, towards 0.12 eV/Å. Atoms tagged 0 stayed where the potentials put them, and those tagged 2 moved as one body. The undoped stacks' and crystalline oxides' values were calculated beforehand in the DFT code, with the same PAW files. A threshold shift is the vacuum step of a blank, which is the same stack with a layer of HfO₂, less this stack's.", "check_against_measurements": "This method missed its check: for six elements, differences between mean shifts were 0.32 V off, where 0.25 was allowed and predicting no change gives 0.44. That supports a large change's direction, and not its size. The other quantities are unchecked. Measured with Sc alone, in other stacks: −0.05 V for a whole film of its oxide, with fixed charge taken out (Adachi et al., ECS Transactions 11(4), 157, 2007). No measured shift was compared for Te.", "limits": "There is no silicon channel, gate metal or fixed charge, and the layer was put at the interface by hand. The potentials have no explicit long-range electrostatics. PET-MAD's energies favour large dipoles more than r²SCAN's do, so it probably exaggerates differences between layers. The slab's free faces can set its gap. The melt's height is fixed by an assumed volume for each oxide, which the added thickness mostly repeats.", "note": "This is one small glass. Its step scatters from glass to glass by 0.6 to 1.2 V, depending on the layer, so only the mean of many is a prediction. A state's shares are as the DFT code divides it among the atoms, and another division would give other shares.", "zero_of_the_shifts": "The blank only adds HfO₂ to HfO₂, which should shift nothing, yet its vacuum step lies 0.26 ± 0.05 V from that of the stack with no layer, for an unknown cause. So the zero of these shifts is unsure by about that much, and those from the blank were mostly more negative than the measured ones.", "threshold_shift_of_all_cells_V": {"mean": -0.511, "standard_error": 0.065, "cells": 126, "mean_from_the_stack_with_no_layer": -0.248}, "r2SCAN": {"vacuum_step_hafnia_less_silica_eV": -0.739, "slab_gap_eV": 3.275, "highest_filled_state_shares": {"O": 0.95, "Si": 0.0, "Hf": 0.03, "Te": 0.0, "Sc": 0.01}, "lowest_empty_state_shares": {"O": 0.44, "Si": 0.01, "Hf": 0.05, "Te": 0.49, "Sc": 0.01}, "threshold_shift_V": -0.936, "largest_force_left_eV_per_angstrom": 0.119, "dopants": {"Sc": {"effective_coordination_number": 4.71, "oxygen_bond_angstrom": 2.077, "share_of_its_oxygens_on_Si": 0.11, "share_of_its_oxygens_on_Hf": 0.78}, "Te": {"effective_coordination_number": 3.19, "oxygen_bond_angstrom": 1.911, "share_of_its_oxygens_on_Si": 0.21, "share_of_its_oxygens_on_Hf": 0.71}}, "Si_O_Si_bridges": 45, "oxygens_on_one_Si": 6, "O_O_bonds": 0}, "structure_from_the_learned_potentials": {"cell_angstrom": [10.5, 10.5, 30.0], "elements": "O O O Si O O O Si Si Si O O O O Si O O O O O O O O O O Si Si O O O Si Si O Si O O Si O O O Si Si Si O Si O O Si O O O O O O O O Si O Si O O Si Si O Si O Si Si O Si O O O Hf O O Hf O O Hf O O O Hf O O Hf Hf Hf O O Hf Hf O O O Hf Hf O O O O O O O Hf O Hf Hf Hf O O O O O O O Hf O O Hf O O Hf O Hf O O O Hf Hf O Hf O O O O O O O O Hf Hf O Te Sc O Sc Sc O Te Sc O O O O Te O O O O O O O O Te", "tags": "1001110110101101100000101001101011100010000010100111001000101100001101112212211111121222211122112122221221111212122211112211211111112121122221211111111111111111111111", "positions_angstrom": [[8.528, 8.21, 11.227], [8.244, 7.063, 5.415], [1.873, 1.411, 7.234], [2.113, 2.572, 11.632], [2.583, 3.616, 16.107], [2.36, 6.316, 10.416], [1.326, 9.439, 7.503], [7.809, 6.719, 11.151], [10.01, 2.723, 9.871], [7.905, 9.722, 8.71], [7.353, 3.173, 12.418], [9.821, 8.393, 6.693], [5.056, 4.292, 12.801], [1.973, 3.118, 13.173], [4.308, 3.884, 6.623], [0.06, 8.507, 15.019], [5.725, 3.417, 10.356], [9.495, 9.501, 9.04], [7.973, 9.884, 5.499], [5.726, 4.216, 5.9], [7.394, 2.097, 5.767], [3.8, 10.243, 7.728], [8.622, 2.328, 18.935], [7.485, 3.846, 7.816], [7.626, 5.972, 9.727], [7.238, 3.66, 6.203], [0.405, 1.994, 6.983], [0.952, 2.842, 10.557], [8.436, 5.878, 12.361], [1.698, 5.361, 7.97], [5.224, 0.166, 12.927], [2.68, 9.256, 8.351], [3.292, 3.474, 10.915], [2.639, 9.898, 11.466], [9.092, 1.886, 10.927], [7.784, 0.582, 7.829], [1.443, 4.853, 6.439], [3.001, 4.612, 5.929], [2.182, 0.921, 11.828], [8.394, 4.509, 5.425], [8.338, 4.94, 8.674], [3.43, 1.327, 7.623], [1.965, 6.646, 8.909], [0.536, 7.417, 8.966], [7.059, 8.956, 11.361], [4.382, 4.26, 8.227], [9.369, 4.191, 9.669], [0.031, 8.687, 8.095], [7.431, 8.528, 7.671], [2.511, 9.731, 9.878], [4.13, 9.767, 12.093], [1.796, 8.57, 11.996], [0.649, 3.451, 6.346], [0.347, 5.81, 5.636], [6.906, 9.782, 9.975], [4.195, 2.248, 6.536], [9.213, 5.822, 5.951], [9.158, 5.789, 7.578], [5.838, 3.112, 11.956], [9.852, 1.128, 6.103], [0.609, 2.048, 15.705], [9.858, 5.339, 13.004], [8.248, 0.815, 6.275], [3.086, 7.684, 8.29], [8.273, 8.459, 6.256], [10.147, 2.132, 8.378], [1.942, 6.943, 11.843], [4.28, 3.342, 9.606], [3.798, 1.894, 9.096], [8.839, 2.517, 12.432], [0.601, 6.196, 12.332], [6.64, 9.905, 12.582], [9.175, 1.046, 22.31], [5.251, 9.883, 23.01], [8.168, 5.127, 19.126], [3.977, 2.74, 24.208], [5.45, 6.203, 22.698], [0.308, 10.204, 20.392], [9.463, 7.942, 21.782], [1.818, 3.072, 17.977], [2.94, 2.703, 19.603], [8.567, 3.539, 16.372], [10.239, 5.759, 20.564], [2.87, 7.766, 23.954], [5.208, 3.025, 16.257], [1.083, 4.416, 22.515], [5.344, 2.67, 22.668], [7.804, 1.003, 23.846], [0.413, 6.412, 22.498], [3.158, 1.0, 16.814], [5.911, 1.284, 18.32], [9.833, 8.517, 16.912], [2.63, 4.419, 23.817], [3.431, 9.721, 24.403], [8.93, 3.822, 21.976], [7.227, 6.872, 21.644], [0.012, 2.614, 22.775], [9.595, 0.522, 18.936], [6.05, 8.152, 23.499], [6.899, 5.991, 24.195], [3.837, 4.323, 22.172], [6.365, 4.389, 22.291], [5.453, 2.552, 20.611], [8.764, 9.524, 23.808], [1.176, 8.361, 23.045], [1.187, 6.44, 18.997], [8.021, 10.345, 19.97], [6.227, 0.584, 20.135], [9.507, 3.861, 20.018], [8.025, 7.625, 23.369], [3.015, 4.888, 18.382], [9.173, 2.673, 24.327], [0.903, 9.448, 17.638], [1.5, 2.749, 24.38], [1.601, 6.175, 24.259], [1.154, 0.757, 22.839], [5.313, 9.462, 20.871], [3.76, 7.98, 20.273], [9.985, 5.521, 14.584], [4.778, 6.205, 20.479], [10.262, 9.853, 22.246], [3.904, 7.793, 22.296], [9.976, 7.593, 18.806], [5.254, 0.908, 16.393], [6.188, 0.06, 24.585], [4.37, 4.205, 20.027], [8.436, 6.967, 16.606], [3.046, 9.964, 19.599], [0.359, 4.449, 18.35], [2.832, 9.546, 17.59], [4.413, 4.74, 16.841], [6.954, 7.87, 18.78], [7.937, 4.317, 23.693], [5.509, 6.487, 16.71], [6.468, 0.942, 22.281], [4.998, 9.406, 17.266], [1.959, 6.978, 20.776], [6.698, 2.756, 24.176], [9.329, 6.049, 23.705], [3.854, 0.944, 22.332], [4.056, 6.031, 24.217], [8.37, 6.907, 19.961], [2.73, 1.14, 23.978], [0.401, 2.515, 20.756], [2.292, 2.106, 14.916], [1.947, 1.032, 20.333], [9.008, 1.502, 13.635], [8.997, 1.659, 15.584], [7.026, 2.962, 17.629], [0.909, 1.438, 18.527], [1.509, 7.294, 15.085], [9.476, 5.27, 16.5], [2.785, 8.472, 15.75], [5.598, 4.256, 18.439], [3.284, 6.606, 12.709], [3.873, 5.449, 14.943], [4.87, 6.024, 13.521], [4.957, 0.229, 14.487], [7.15, 1.362, 16.077], [6.32, 7.442, 11.468], [0.782, 6.618, 16.775], [2.876, 7.596, 18.472], [5.186, 1.677, 12.306], [9.036, 10.346, 17.102], [9.859, 3.782, 12.595], [6.509, 8.041, 16.957]]}, "structure_after_r2SCAN": {"cell_angstrom": [10.5, 10.5, 30.0], "elements": "O O O Si O O O Si Si Si O O O O Si O O O O O O O O O O Si Si O O O Si Si O Si O O Si O O O Si Si Si O Si O O Si O O O O O O O O Si O Si O O Si Si O Si O Si Si O Si O O O Hf O O Hf O O Hf O O O Hf O O Hf Hf Hf O O Hf Hf O O O Hf Hf O O O O O O O Hf O Hf Hf Hf O O O O O O O Hf O O Hf O O Hf O Hf O O O Hf Hf O Hf O O O O O O O O Hf Hf O Te Sc O Sc Sc O Te Sc O O O O Te O O O O O O O O Te", "tags": "1001110110101101100000101001101011100010000010100111001000101100001101112212211111121222211122112122221221111212122211112211211111112121122221211111111111111111111111", "positions_angstrom": [[8.525, 8.208, 11.229], [8.244, 7.063, 5.415], [1.873, 1.411, 7.234], [2.135, 2.57, 11.639], [2.601, 3.441, 16.048], [2.343, 6.305, 10.412], [1.326, 9.439, 7.503], [7.801, 6.72, 11.149], [10.04, 2.726, 9.873], [7.905, 9.722, 8.71], [7.388, 3.08, 12.413], [9.821, 8.393, 6.693], [5.191, 4.388, 12.719], [1.997, 3.089, 13.183], [4.308, 3.884, 6.623], [0.025, 8.388, 14.982], [5.759, 3.389, 10.329], [9.495, 9.501, 9.04], [7.973, 9.884, 5.499], [5.726, 4.216, 5.9], [7.394, 2.097, 5.767], [3.8, 10.243, 7.728], [8.435, 2.275, 18.927], [7.485, 3.846, 7.816], [7.627, 5.98, 9.716], [7.238, 3.66, 6.203], [0.405, 1.994, 6.983], [0.997, 2.852, 10.53], [8.423, 5.86, 12.345], [1.698, 5.361, 7.97], [5.212, 0.177, 12.859], [2.68, 9.256, 8.351], [3.328, 3.474, 10.929], [2.636, 9.894, 11.446], [9.149, 1.851, 10.916], [7.784, 0.582, 7.829], [1.443, 4.853, 6.439], [3.001, 4.612, 5.929], [2.183, 0.913, 11.815], [8.394, 4.509, 5.425], [8.338, 4.94, 8.674], [3.43, 1.327, 7.623], [1.965, 6.646, 8.909], [0.536, 7.417, 8.966], [7.057, 8.954, 11.358], [4.382, 4.26, 8.227], [9.372, 4.185, 9.66], [0.031, 8.687, 8.095], [7.431, 8.528, 7.671], [2.464, 9.733, 9.862], [4.161, 9.776, 11.978], [1.816, 8.562, 11.995], [0.649, 3.451, 6.346], [0.347, 5.81, 5.636], [6.904, 9.777, 9.968], [4.195, 2.248, 6.536], [9.213, 5.822, 5.951], [9.158, 5.789, 7.578], [5.877, 3.116, 11.939], [9.852, 1.128, 6.103], [0.57, 2.076, 15.81], [9.841, 5.313, 12.986], [8.248, 0.815, 6.275], [3.086, 7.684, 8.29], [8.273, 8.459, 6.256], [10.147, 2.132, 8.378], [1.938, 6.931, 11.845], [4.298, 3.336, 9.612], [3.798, 1.894, 9.096], [8.892, 2.478, 12.421], [0.583, 6.196, 12.332], [6.652, 9.935, 12.559], [9.051, 0.882, 22.235], [5.127, 9.718, 22.936], [8.111, 5.072, 18.987], [3.854, 2.576, 24.134], [5.326, 6.039, 22.623], [0.207, 10.049, 20.327], [9.348, 7.792, 21.696], [1.68, 2.91, 17.873], [2.789, 2.554, 19.528], [8.482, 3.447, 16.345], [10.144, 5.641, 20.487], [2.747, 7.601, 23.88], [5.198, 2.922, 16.201], [0.959, 4.252, 22.44], [5.22, 2.506, 22.593], [7.681, 0.839, 23.772], [0.289, 6.248, 22.423], [3.102, 0.87, 16.686], [5.843, 1.162, 18.247], [9.808, 8.486, 16.894], [2.507, 4.255, 23.743], [3.308, 9.556, 24.328], [8.819, 3.691, 21.906], [7.126, 6.705, 21.553], [-0.112, 2.45, 22.7], [9.447, 0.53, 19.031], [5.926, 7.987, 23.425], [6.775, 5.826, 24.121], [3.713, 4.159, 22.098], [6.241, 4.224, 22.216], [5.298, 2.38, 20.533], [8.641, 9.36, 23.734], [1.052, 8.196, 22.97], [1.139, 6.293, 18.907], [7.878, 10.207, 19.953], [6.071, 0.426, 20.068], [9.397, 3.782, 19.966], [7.902, 7.46, 23.295], [2.9, 4.746, 18.303], [9.05, 2.509, 24.253], [0.96, 9.268, 17.454], [1.376, 2.585, 24.306], [1.477, 6.01, 24.184], [1.031, 0.593, 22.765], [5.208, 9.276, 20.804], [3.692, 7.805, 20.2], [9.926, 5.435, 14.573], [4.667, 6.036, 20.42], [10.138, 9.689, 22.172], [3.78, 7.629, 22.222], [9.929, 7.485, 18.726], [5.234, 0.803, 16.317], [6.064, -0.104, 24.511], [4.222, 4.038, 19.964], [8.37, 6.907, 16.522], [3.014, 9.835, 19.47], [0.249, 4.305, 18.272], [2.865, 9.361, 17.465], [4.341, 4.612, 16.79], [6.9, 7.782, 18.644], [7.813, 4.152, 23.619], [5.509, 6.325, 16.607], [6.344, 0.778, 22.207], [4.99, 9.291, 17.131], [1.876, 6.825, 20.681], [6.574, 2.591, 24.102], [9.205, 5.885, 23.631], [3.73, 0.78, 22.258], [3.932, 5.867, 24.142], [8.288, 6.828, 19.879], [2.606, 0.975, 23.904], [0.191, 2.319, 20.634], [2.205, 1.947, 14.904], [1.87, 0.839, 20.212], [9.118, 1.487, 13.635], [8.97, 1.589, 15.595], [6.92, 2.877, 17.596], [0.813, 1.255, 18.435], [1.429, 7.142, 15.048], [9.389, 5.171, 16.519], [2.795, 8.253, 15.643], [5.488, 4.135, 18.406], [3.287, 6.569, 12.684], [3.824, 5.291, 14.873], [4.842, 6.03, 13.563], [4.874, 0.178, 14.404], [7.128, 1.214, 16.006], [6.317, 7.445, 11.466], [0.722, 6.474, 16.724], [2.844, 7.434, 18.384], [5.169, 1.706, 12.293], [9.034, 10.298, 17.18], [9.882, 3.771, 12.528], [6.516, 7.883, 16.807]]}, "run_times": ["melt and quench of 2 cells with the learned potential PET-MAD, 64 runs (166 atoms): 2,055 to 4,814 s each on 4 vCPUs (AMD EPYC, Intel Xeon).", "r²SCAN relaxation, 128 runs (166 atoms): 116 to 928 s each on 16 vCPUs (AMD EPYC, Intel Xeon).", "HSE06 single point, 4 runs (166 atoms): 445 to 542 s each on 16 vCPUs (AMD EPYC)."]}